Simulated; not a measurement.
{"formula": "La2Hf2O5S2", "space_group": "I4/mmm", "property": "refractive index and optical absorption", "method": {"name": "r²SCAN by independent particles, moved to HSE06's gap, without excitons, local fields, phonons or spin–orbit coupling", "program": "dft", "known_error": "In our tests on 54 crystals with direct gaps over 1.2 eV, it missed the refractive index measured below the gap by 3% on average, while Abbe numbers were about a quarter too high, and absorption near the edge was often only half the measured."}, "notes": ["r²SCAN misplaces the f levels of La, so the transitions from or to them are unreliable.", "The onsets share the error of HSE06's gap. In our tests on 150 semiconductors to which it gave 1 to 4 eV, HSE06 missed the measured gap by 0.3 eV on average, and was up to about 1 eV too narrow in ionic ones.", "Coordinates of k are in the reciprocal axes of the conventional cell.", "The remaining notes are on the crystal's structure and ground state.", "The gap in r²SCAN is typically 20 to 30% too narrow, by our tests."], "caution": "Some of these results are doubtful; see the notes after them.", "structure": {"cell": {"a": 4.028, "c": 24.096}, "sites": [["La", "4e", 0, 0, 0.33], ["Hf", "4e", 0, 0, 0.0803], ["O", "2a", 0, 0, 0], ["O", "8g", 0, 0.5, 0.1019], ["S", "4e", 0, 0, 0.204]], "relaxed_in": "r²SCAN", "starting_structure": "a calculated one, made by putting other elements into a structure from the Materials Project or the Crystallography Open Database and relaxing it with the learned potential PET-OMat"}, "values": {"refractive_index_at_long_wavelengths": 2.18, "electronic_permittivity": 4.75, "refractive_index_at_589_nm": 2.25, "refractive_index_at_589_nm_by_polarisation": {"across c": 2.26, "along c": 2.23}, "birefringence_at_long_wavelengths": 0.014, "birefringence_at_589_nm": 0.022, "abbe_number": 24, "onset_of_direct_absorption_at_1_per_μm_eV": 3.99, "onset_above_band_gap_eV": 0.7, "onset_of_direct_absorption_at_10_per_μm_eV": 4.88, "direct_absorption_at_589_nm_per_μm": 0, "efficiency_of_an_ideal_solar_cell_0.5_μm_thick_by_direct_absorption_percent": 0.2}, "ground_state": {"method": "r²SCAN", "program": "dft", "energy_above_hull_meV_per_atom": 0, "magnetic_order": "none"}, "notes_on_the_results": {"notes": ["Every transition is moved up by 0.62 eV, which makes the least direct gap 3.28 eV, as in HSE06. That is also its band gap.", "The transition across r²SCAN's least direct gap, at the zone-boundary point k = (0, 0, 1), is forbidden or nearly so: its Kane energy 2|p|²/m is under 0.01 eV. The first transition at that point whose mean Kane energy is 1 eV or more lies 0.72 eV higher.", "Direct absorption that is under 1 per μm, but can still matter in a thick piece, begins at the least direct gap of 3.28 eV.", "Some polarisation reaches 1 per μm at 3.98 eV, and at 4.72 eV all of them do, a spread of 0.75 eV. By axis, it is first reached at 3.98 eV across c and 4.72 eV along c.", "Up to 10 eV, the mean ε₂, smoothed, has peaks of 4.5 at 5.8 eV and 8.8 at 7.8 eV.", "Spin–orbit coupling, which is left out, narrows the least direct gap by 0.07 eV, and may move the onsets by as much."]}, "run_times": {"this_property": ["HSE06 single point with band energies (11 atoms, 49 k-points, bands at 1 k-point): 21 s on 16 vCPUs (AMD EPYC).", "r²SCAN single point with independent-particle optics, 2 runs (11 atoms, 100 k-points): 14 s (1 k-point for the optics, 54 empty bands) and 3.0 min (74 empty bands) on 4 vCPUs (AMD EPYC).", "Together these used 18 vCPU-minutes."]}}